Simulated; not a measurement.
{"formula": "FeNi4Ir", "space_group": "Cmmm", "property": "optical response and colour of a metal", "method": {"name": "r²SCAN", "program": "dft", "known_error": "In our tests on 21 metals, its reflectance near 633 nm missed the measured one by 4 percentage points in the median, but by 19 to 28 in copper, TiN and AuAl₂, and in an earlier test by 38 in VN."}, "notes": ["The spectrum is that of independent particles, without local fields or spin–orbit coupling. The free electrons' damping isn't calculated, but taken as 0.1 eV. The transitions between bands are smeared by 0.1 eV, and their lifetimes, which would smooth peaks and dips, are left out.", "A reflectance is a flat surface's at normal incidence, and the colour is that of its mirror reflection in daylight. They and ε are means over polarisations. The film is free-standing and has that mean ε, and the sunlight is AM1.5G. The sphere is far smaller than the wavelength, and a value for a range is a mean over photon energy.", "These are the figures of the magnetic order that is given, and can change much with that order. The plasma energy and colour can be far off if the moments are false.", "The lowest plasmon is taken as the first energy at which ε₁ rises through zero with an ε₂ under 2, or under 5 if that zero is sharp.", "The remaining notes are on the crystal's structure and ground state.", "r²SCAN puts the magnetic metals Cr, Fe and Co too low in energy beside many of their compounds, so one that has been made can seem unstable, most of all where that element is among its competing phases.", "r²SCAN can give a metal moments that are too large, or that the real one lacks, and can choose the wrong order."], "structure": {"cell": {"a": 3.593, "b": 10.696, "c": 3.593}, "sites": [["Fe", "2a", 0, 0, 0], ["Ni", "4i", 0, 0.3299, 0], ["Ni", "4j", 0, 0.1707, 0.5], ["Ir", "2c", 0.5, 0, 0.5]], "relaxed_in": "r²SCAN", "starting_structure": "a calculated one from the Alexandria database"}, "values": {"unscreened_plasma_energy_of_free_electrons_eV": 4.88, "least_unscreened_plasma_energy_over_polarisations_eV": 4.56, "polarisation_of_plasmon_and_onset": "along a", "lowest_plasmon_eV": null, "interband_onset_eV": null, "reflectance_percent": {"450 nm": 64, "550 nm": 66, "633 nm": 67, "650 nm": 68}, "permittivity_at_633_nm": {"ε1": -11, "ε2": 29}, "interband_ε2": {"0.5 eV": 93, "0.75 eV": 86, "1 eV": 64, "1.25 eV": 48, "1.5 eV": 37, "2 eV": 28, "3 eV": 16, "5 eV": 5.5}, "plasmonic_quality_−ε1/ε2_at_633_nm": 0.38, "colour_CIELAB": {"L*": 85, "a*": 0, "b*": 2, "C*": 2}, "sunlight_absorbed_by_an_opaque_piece_percent": 30, "daylight_through_a_10_nm_film_percent": 16, "width_of_hyperbolic_range_eV": 0.0, "absorption_of_a_small_sphere_in_water_um2_per_um3": {"400 to 700 nm": 11, "700 to 1350 nm": 3.1}, "mean_interband_ε2_from_800_to_2500_nm": 63}, "ground_state": {"method": "r²SCAN", "program": "dft", "energy_above_hull_meV_per_atom": 27, "magnetic_order": "ferromagnetic"}, "notes_on_the_results": {"notes": ["The free electrons' plasma energy is 4.88 eV (5.3 along a, 4.6 along b and 4.7 along c). The plasmon is given for light polarised along a, where the crystal conducts best. That polarisation's ε₁ first rises through zero at 9.88 eV, but with an ε₂ of 2.6 that is too damped to count as a plasmon. With such a loss a zero counts only if its width is under a fifth of its energy, and this one's width is more than that energy. That polarisation has no plasmon up to 24 eV.", "For light polarised along a, the ε₂ of the transitions between bands is already over 1 at 0.3 eV, the lowest energy that is looked at, so no onset is given.", "The absorption of a small sphere of it in water has no strong, clear peak between 0.5 and 5 eV, but rises to 96 μm² per μm³ by 5 eV. The sphere's plasmon needs ε₁ near −3.5 and a small ε₂."]}, "run_times": {"this_property": ["r²SCAN single point with independent-particle optics (6 atoms, 1,344 k-points, 672-point k-mesh for the optics, 112 bands, k·p interpolation between the k-points, spin-polarised): 4.7 min on 4 vCPUs (AMD EPYC)."]}}